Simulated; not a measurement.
{"formula": "Nb3Al", "space_group": "Pm-3n", "property": "relaxed structure and ground state", "method": {"name": "revPBE+D3", "program": "dft", "in_general": "The crystal is relaxed with density functional theory in a plane-wave PAW code, using revPBE+D3, with spin. That is revPBE, a GGA functional, with the D3(BJ) correction for dispersion forces. DFT starts from a learned potential's guess (PET-MAD or PET-OMat) where that lies near the starting structure, and from the starting structure too where the guess goes far. A few collinear magnetic orders are tried wherever a moment survives, and the relaxation keeps the starting symmetry unless such an order lowers it. All this is at 0 K, for perfectly ordered crystals, without zero-point energy, spin–orbit coupling or a Hubbard U."}, "values": {"volume_Å3_per_atom": 16.55, "density_g_per_cm3": 7.67, "formation_energy_eV_per_atom": -0.18, "band_gap_eV": 0.0, "magnetic_order": "none"}, "structure": {"cell": {"a": 5.097}, "sites": [["Nb", "6c", 0.25, 0, 0.5], ["Al", "2a", 0, 0, 0]], "relaxed_in": "revPBE+D3", "starting_structure": "a calculated one from the Materials Project", "before_relaxation": {"space_group": "Pm-3n", "cell": {"a": 5.207}, "sites": [["Nb", "6c", 0.25, 0, 0.5], ["Al", "2a", 0, 0, 0]]}}, "notes_on_the_results": {"notes": ["Relaxed Nb₃Al: space group Pm-3n, 8 atoms in the primitive cell, 16.55 Å³ per atom, 7.67 g/cm³", "Neighbours: Nb has 10 Nb (2 at 2.55 and 8 at 3.12 Å) and 4 Al at 2.85 Å. Al has 12 Nb at 2.85 Å [icosahedron].", "Formation energy: −0.180 eV per atom, from bcc Nb (space group Im-3m) and fcc Al (space group Fm-3m).", "Magnetism: no moments. No lower state came from starting with parallel or opposed spins.", "Band gap (revPBE+D3): none, so it is a metal. The density of states at the Fermi level, averaged over about 0.1 eV, is 1.51 per eV per atom."]}, "run_times": {"this_calculation": ["revPBE+D3 single point, 11 runs: from 4 s (8 atoms, 256 k-points, light settings) to 24 s (16 atoms, 128 k-points, spin-polarised, light settings) on 4 vCPUs, summing to 1.9 min.", "revPBE+D3 relaxation (8 atoms, 7×7×7 k-mesh, 5 steps): 6 s on 4 vCPUs (AMD EPYC).", "revPBE+D3 single point with band energies, 2 runs (8 atoms, 500 k-points, bands at 78 k-points): 10 s each on 4 vCPUs (AMD EPYC).", "s-dftd3, D3 dispersion energies at several volumes (8 atoms): 2 s on 4 vCPUs (AMD EPYC).", "Together these used 9.5 vCPU-minutes."]}}